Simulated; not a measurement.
{"formula": "MgIn2Ga3", "space_group": "C2/c", "property": "Bader charges", "method": {"name": "r²SCAN, with Bader's analysis of the density", "program": "our DFT code", "known_error": "In our tests on over 100 crystals, our DFT code's and VASP's mean charges of an element differed by 0.01 e in the median, and by about 0.3 e at most, in perchlorates, where our DFT code's match a calculation with all the electrons."}, "notes": ["A Bader charge is not an oxidation state: in a salt it's usually smaller, and in an alloy it also counts how the atoms share the space.", "Our own script averages the atoms' charges, and gives any maximum of the density on a bond between two like atoms of a non-metal or metalloid to those atoms.", "Electrons between the atoms, as in an electride, count as an atom's unless the density has a maximum there."], "caution": "The crystal's structure or ground state is in some doubt; see the notes after the results.", "values": {"mean_charges_e": {"Mg": 1.51, "In": -0.18, "Ga": -0.39}, "mean_basin_volumes_Å3": {"Mg": 7.4, "In": 26.0, "Ga": 22.7}}, "structure": {"cell": {"a": 5.877, "b": 8.87, "c": 9.885, "beta": 98.41}, "sites": [["Mg", "4e", 0, 0.1232, 0.25], ["In", "8f", 0.2455, 0.108, 0.5831], ["Ga", "4e", 0, 0.6356, 0.25], ["Ga", "8f", 0.2464, 0.3569, 0.1035]], "relaxed_in": "r²SCAN", "starting_structure": "a calculated one from the Alexandria database"}, "ground_state": {"method": "r²SCAN", "program": "our DFT code", "energy_above_hull_meV_per_atom": 110, "magnetic_order": "none"}, "notes_on_the_results": {"notes": ["The remaining notes are on the crystal's structure and ground state.", "The crystal's relaxation moved far from the starting structure."]}, "run_times": {"this_property": ["Our DFT code, r²SCAN single point with Bader charges (12 atoms, 336 k-points): 16 s on 16 vCPUs (AMD EPYC)."]}}